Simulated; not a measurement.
{"formula": "Nb2P5", "space_group": "Pnma", "property": "surface energy and work function", "of": {"face": "(0 0 1)", "termination": "P, with P at 1.29 Å, 2 Nb at 1.41 Å and P at 1.80 Å beneath it as cut"}, "method": {"name": "r²SCAN on a slab", "program": "dft", "known_error": "In our r²SCAN tests, work functions were 0.2 eV too low on average and up to 0.7 (37 faces of 16 crystals), and five elements' mean surface energies within 21% of measurement; compounds' are untested."}, "notes": ["The surface stress is rough: in our test on one face of a metal, it went from 0.8 to 1.9 N/m with the mesh and the thickness.", "The cut isn't flat, but goes round some atoms.", "The cut breaks 10.6 Nb–P (2.53 to 2.68 Å) and 3.5 P–P (2.20 Å) bonds per nm², for the two new faces together.", "The slab is bare and stoichiometric. A learned potential (PET-OMat) chose its cut and starting positions, from which r²SCAN relaxed it. A reconstruction may have been missed, and no other thickness was tried."], "structure": {"cell": {"a": 16.745, "b": 3.383, "c": 7.916}, "sites": [["Nb", "4c", 0.0952, 0.25, 0.1647], ["Nb", "4c", 0.2736, 0.25, 0.1737], ["P", "4c", 0.022, 0.25, 0.8798], ["P", "4c", 0.0403, 0.25, 0.4626], ["P", "4c", 0.1155, 0.25, 0.6844], ["P", "4c", 0.3153, 0.25, 0.4973], ["P", "4c", 0.3149, 0.25, 0.847]], "relaxed_in": "r²SCAN", "starting_structure": "a calculated one from the Materials Project", "slab": {"atoms": 56, "thickness_A": 15.8, "surface_cell": {"a": 3.38, "b": 16.75, "gamma": 90.0}}}, "values": {"surface_energy_J_per_m2": 0.98, "work_function_eV": 5.14, "tensile_surface_stress_averaged_over_directions_N_per_m": 2.1, "outer_atoms_move_out_from_slab_middle_A": {"P": -0.15}}, "ground_state": {"method": "r²SCAN", "program": "dft", "energy_above_hull_meV_per_atom": 19, "magnetic_order": "none"}, "run_times": {"this_property": ["The learned potential PET-OMat, first guess at the structure, which DFT may not use (28 atoms): 7 s on 4 vCPUs (Intel Xeon).", "The learned potential PET-OMat, screening and relaxations of candidate slabs, 4 runs (at most 112 atoms): from 54 s (1 face) to 7.7 min (13 faces) on 16 vCPUs (Intel Xeon), summing to 14 min.", "r²SCAN relaxation in a fixed cell, 4 runs (cell with vacuum): from 37 s (28 atoms, 55 k-points, 7 steps) to 4.1 min (112 atoms, 12 k-points, 7 steps) on 16 vCPUs (Intel Xeon), summing to 7.8 min.", "r²SCAN single point, 8 runs: from 23 s (28 atoms, 112 k-points, cell with vacuum) to 3.3 min (112 atoms, 24 k-points, cell with vacuum) on 16 vCPUs (Intel Xeon), summing to 11 min.", "Together these used 8.8 vCPU-hours.", "These runs were for 4 cuts of its faces together."]}}